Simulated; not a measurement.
{"step": "cyclo[CCHCH(O)CHCH]* → cyclo[CCCHCH(O)CH]* + H*", "face": "Rh(100)", "about": "Part of a network of reactions for the thermal atomic layer deposition of Rh on itself. The slab was cut from the crystal at rev-vdW-DF2's lattice (a = 3.811 Å), and is 7.6 Å thick, with its lowest 60% of atoms held. In rev-vdW-DF2 its surface energy is 14% above that of the lowest face that was tried, (111). In rev-vdW-DF2's tests of this slab with Cl, CO and an adatom, a finer k-mesh than the energies' moved an energy of adsorption by up to 0.01 eV (0.6%), a wider cell (where the site was the same) by 0.007 eV (0.4%), and more held layers by 0.02 eV (1.1%), where the percentages are of those energies' mean size.", "method": "Plane-wave PAW DFT in our DFT code. rev-vdW-DF2 made the structures and vibrations, from starts that learned potentials proposed, and r²SCAN+rVV10, optB88-vdW and RPBE are single points on those structures. optB88-vdW is close kin to rev-vdW-DF2, so their agreement shows little, and RPBE has no dispersion, so it binds large fragments too weakly. A star marks what is adsorbed. Each fragment is alone in its cell on a clean face, where a film that grows is crowded and rough. Energies are electronic, with no zero-point energy unless they say so. The slab is Rh80, with its lowest 48 atoms held, in a cell of 1.16 nm² by 25 Å, with a dipole correction. Its k-mesh is 2×2 shifted for structures and 3×3 for energies, which are extrapolated from a Gaussian smearing of 0.2 eV. Each energy had a search for lower electronic states. rev-vdW-DF2's also tested for a magnet, and the other methods have spin only where it found one. Wavenumbers are with the slab held still, so by the reduced mass the stretch of a bond to one of its atoms is too low, by up to about half where that atom is much the lighter. Reactants and products are each at their lowest found, and apart, from runs that aren't among those timed here. Atoms count as bonded within 1.22 times the sum of their covalent radii plus 0.1 Å, and hollows of different stacking aren't told apart.", "search": "The learned potential PET-MAD began 18 scans and 40 guesses with the bonds half made, and refined the lowest, which it also tried at 24 other places. Another learned potential climbed from 32 copies of the lowest tops. DFT tried 1 of the lowest paths, and a lower one may exist. Moves between sites and conformers are taken to be faster than the step. One calculator jumped between all these structures, which is the likely cause of any warning on its trajectory's energy.", "known_errors": ["Against 15 barriers of small molecules on Ru, Rh, Ir and NiAl, derived from measurements (three are those of functionals that match molecular beams, one of them RPBE), the mean absolute error was 0.41 eV (46% of the mean size) in rev-vdW-DF2, 0.50 (55%) in r²SCAN+rVV10, 0.35 (39%) in optB88-vdW and 0.16 (18%) in RPBE. On average rev-vdW-DF2 put the 7 from the gas 0.56 eV (77%) too low, the 5 splittings on the surface 0.29 eV (31%) too low and the 3 recombinations 0.28 eV (22%) too high. In rev-vdW-DF2, 29 differences between them of over 0.2 eV (0.87 on average) were 58% off, and 86% had the right sign. So rev-vdW-DF2 missed our pass mark (0.2 eV and 25%, with differences under 50% off and 85% right in sign). RPBE met it. Trends between faces are barely tested. No measured case had a halogen, a precursor or a large ligand, or was on Mo or a silicide.", "A random 162 steps were searched again on PET-MAD alone, about three times as hard and from another seed. In rev-vdW-DF2 its top was over 0.1 eV lower (about 14% of a typical barrier) in 24, and that much higher in 11. Only 10 of the lower ones were converged saddles that lead to the products, and those were at most 0.5 eV lower.", "As a test of the program alone, VASP made r²SCAN+rVV10 single points on the same structures for 1099 steps of smaller fragments without spin. Its barriers differed from our DFT code's by a mean 0.004 eV (0.6% of their mean size), and by at most 0.03."], "outcome": "The top is a saddle that was converged on DFT's forces, with a negative curvature along its mode. DFT relaxations from its two sides gave the structures before and after it. Those could stop at 0.05 eV/Å, so either may be a shelf and no true minimum.", "top_above_the_reactants_eV": {"rev-vdW-DF2": 0.59, "r²SCAN+rVV10": 0.59, "optB88-vdW": 0.64, "RPBE": 0.64, "range": "0.05 eV, 8% of their mean size (0.05 eV without RPBE)"}, "reaction_energy_eV": {"rev-vdW-DF2": 0.12, "r²SCAN+rVV10": 0.07, "optB88-vdW": 0.16, "RPBE": 0.18, "range": "0.11 eV, 83% of their mean size (0.09 eV without RPBE)", "signs": "agree"}, "rates": {"about": "By transition-state theory, at kT/h over the highest in free energy of the top and the two sides, with no tunnelling, diffusion or count of equivalent paths. Where two fragments meet, a constant is per site, and is to be multiplied by both coverages. The adsorbate's atoms vibrate harmonically on a rigid slab, with imaginary modes and those under 50 cm⁻¹ raised to that, which understates the entropy of what is loosely bound.", "°C": [200, 300, 400], "forward": {"rev-vdW-DF2_zero_point_change_to_the_top_eV": -0.14, "rev-vdW-DF2_prefactor_over_the_top_at_300_°C_per_s": "1.1e+13", "log10_rate_constant_per_s": {"rev-vdW-DF2": [8.1, 9.1, 9.7], "r²SCAN+rVV10": [8.2, 9.1, 9.8], "optB88-vdW": [7.6, 8.6, 9.4], "RPBE": [7.6, 8.7, 9.4], "range": [0.6, 0.5, 0.4], "range_without_RPBE": [0.6, 0.5, 0.4]}}, "backward": {"rev-vdW-DF2_zero_point_change_to_the_top_eV": -0.01, "rev-vdW-DF2_prefactor_over_the_top_at_300_°C_per_s": "8.2e+12", "log10_rate_constant_per_s": {"rev-vdW-DF2": [8.0, 8.9, 9.5], "r²SCAN+rVV10": [7.5, 8.5, 9.2], "optB88-vdW": [7.9, 8.8, 9.5], "RPBE": [8.1, 9.0, 9.6], "range": [0.6, 0.5, 0.4], "range_without_RPBE": [0.5, 0.4, 0.3]}}}, "in_rev-vdW-DF2": {"apart": {"cyclo[CCHCH(O)CHCH]*": "O to 2 Rh; C to 1 Rh (×2); C to 2 Rh (×2)", "H*": "H to 2 Rh", "cyclo[CCCHCH(O)CH]*": "O to 2 Rh; C to 1 Rh (×2); C to 2 Rh (×2)"}, "along_the_path": {"before": {"eV_against_the_top_on_the_structures_mesh": -0.58, "parting_C7–H8_Å": 1.11, "bonded": "O to 2 Rh; C to 1 Rh (×2); C to 2 Rh (×2)"}, "top": {"eV_against_the_top_on_the_structures_mesh": 0.0, "parting_C7–H8_Å": 1.68, "bonded": "O to 2 Rh; C to 1 Rh (×2); C to 2 Rh (×2); H to 1 Rh"}, "after": {"eV_against_the_top_on_the_structures_mesh": -0.47, "parting_C7–H8_Å": 2.67, "bonded": "O to 2 Rh; C to 1 Rh (×2); C to 2 Rh (×2); H to 2 Rh"}}, "at_the_top": {"bonds_to_the_slab_Å": {"O1–Rh(s)": [2.14, 2.15], "C4–Rh(s)": [2.09], "C6–Rh(s)": [2.03, 2.12], "C7–Rh(s)": [2.05, 2.11], "H8–Rh(s)": [1.61], "C9–Rh(s)": [2.1]}, "own_bonds_Å": {"O1–C2": 1.48, "C2–C4": 1.54, "C4–C6": 1.45, "C6–C7": 1.46, "C2–C9": 1.54, "C7–C9": 1.45}, "bader_charge_e": -0.84, "bader_charges_e": {"O1": -0.89, "C2": 0.44, "C4": -0.1, "C6": -0.2, "C7": -0.18, "C9": -0.09}, "work_function_eV": {"clean": 5.37, "with_it": 4.9}, "d_band_centre_of_the_bonded_atoms_when_clean_eV": -1.7, "largest_move_of_a_slab_atom_Å": 0.25, "wavenumbers_cm-1": "772i 175 227 240 306 329 391 408 426 488 546 602 728 770 783 812 831 855 944 993 1078 1146 1188 1227 1257 1275 1869 2916 3072 3075", "structure_Å": "O1 0.00 0.00 1.68; C2 1.28 0.00 2.40; H3 0.99 0.00 3.47; C4 2.19 1.20 2.05; H5 2.06 2.15 2.56; C6 3.43 0.72 1.47; C7 3.41 -0.73 1.48; H8 4.81 -1.61 1.83; C9 2.18 -1.21 2.06; H10 2.05 -2.16 2.58; Rh(s) -0.52 -1.37 0.11; Rh(s) -0.53 1.37 0.11; Rh(s) 2.09 1.41 -0.03; Rh(s) 4.82 1.38 0.15; Rh(s) 4.88 -1.42 0.23; Rh(s) 2.10 -1.40 -0.03"}}, "run_times": ["a search for a fragment's poses with the learned potential PET-MAD (90 atoms): 600 s on 16 vCPUs (AMD EPYC).", "a search for a step's saddles with the learned potential PET-MAD (90 atoms): 1,207 s on 16 vCPUs (AMD EPYC).", "rev-vdW-DF2 search for a saddle and its ends in our DFT code, with the learned potential PET-MAD choosing the steps (90 atoms): 980 s on 16 vCPUs (Intel Xeon).", "rev-vdW-DF2 relaxation of a slab in our DFT code (80 atoms): 67 s on 16 vCPUs (Intel Xeon).", "rev-vdW-DF2 single point on a slab in our DFT code, with a search for lower electronic states, 3 runs (80 to 90 atoms): 36 to 846 s each on 16 vCPUs (AMD EPYC, Intel Xeon).", "r²SCAN+rVV10 single point on a slab in our DFT code, with a search for lower electronic states, 2 runs (80 to 90 atoms): 157 to 361 s each on 16 vCPUs (AMD EPYC).", "optB88-vdW single point on a slab in our DFT code, with a search for lower electronic states, 2 runs (80 to 90 atoms): 65 to 129 s each on 16 vCPUs (AMD EPYC, Intel Xeon).", "RPBE single point on a slab in our DFT code, with a search for lower electronic states, 2 runs (80 to 90 atoms): 74 to 153 s each on 16 vCPUs (Intel Xeon).", "searches for saddles and their ends with a learned potential, and not DFT (90 atoms): 14 s on one shared H100.", "rev-vdW-DF2 force constants of an adsorbate by finite differences in our DFT code, 2 runs (90 atoms): 1,112 to 1,262 s each on 16 vCPUs (AMD EPYC, Intel Xeon)."]}